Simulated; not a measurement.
{"formula": "Si2BP", "space_group": "I-42d", "property": "surface energy and band edges", "of": {"face": "(1 1 2)", "terminations": ["Si, with Si at 0.28 Å and BP at 0.85 Å beneath it as cut", "BP, with Si at 0.57 Å beneath it as cut"]}, "method": {"name": "r²SCAN on a slab, with HSE06 for the band edges that are marked so", "program": "dft", "known_error": "In our tests on ten faces, ionisation energies were on average 0.4 eV off in HSE06 and 0.8 in r²SCAN, and up to 1.1 and 1.7 too low (MgO), and seven faces' affinities 0.3 and 0.4 eV off on average, and up to 0.9 and 1.2; the surface energy is untested."}, "notes": ["The band edges are the crystal's own, and leave out the face's states in the gap, which either side may hold.", "The cut breaks 4.7 Si–B (2.01 Å) and 4.7 Si–P (2.29 Å) bonds per nm², for the two new faces together.", "The slab's two sides differ, so its energy and stress are their means, and any pair of numbers is in the order of the terminations.", "The slab is bare and stoichiometric. A learned potential (PET-OMat) chose its cut and starting positions, from which r²SCAN relaxed it, with its middle held. A reconstruction may have been missed."], "structure": {"cell": {"a": 4.966, "c": 9.861}, "sites": [["Si", "8d", 0.2011, 0.25, 0.125], ["B", "4a", 0, 0, 0], ["P", "4b", 0, 0, 0.5]], "relaxed_in": "r²SCAN", "starting_structure": "a calculated one from the Alexandria database", "slab": {"atoms": 48, "thickness_A": 17.2, "surface_cell": {"a": 6.05, "b": 7.02, "gamma": 90.0}}}, "values": {"mean_surface_energy_J_per_m2": 1.66, "ionisation_energy_eV": [5.32, 5.32], "electron_affinity_eV": [4.77, 4.77], "ionisation_energy_hse06_eV": [5.66, 5.5], "electron_affinity_hse06_eV": [4.71, 4.56], "empty_surface_states_below_conduction_bottom_eV": 0.29, "mean_tensile_surface_stress_averaged_over_directions_N_per_m": 0.6, "outer_atoms_move_out_from_slab_middle_A": [{"Si": 0.13}, {"P": 0.26, "B": -0.44}]}, "ground_state": {"method": "r²SCAN", "program": "dft", "energy_above_hull_meV_per_atom": 38, "magnetic_order": "none"}, "notes_on_the_results": {"notes": ["The remaining notes are on the crystal's structure and ground state.", "At its size, the gap in r²SCAN is typically 20 to 40% too narrow, by our tests, and can be under half the real one."]}, "run_times": {"this_property": ["The learned potential PET-OMat, first guess at the structure, which DFT may not use (8 atoms): 8 s on 4 vCPUs (Intel Xeon).", "The learned potential PET-OMat, screening and relaxations of candidate slabs, 3 runs (at most 128 atoms): from 65 s (1 face) to 4.5 min (13 faces) on 16 vCPUs (AMD EPYC), summing to 7.2 min.", "r²SCAN single point, 23 runs: from 9 s (24 atoms, 25 k-points, cell with vacuum) to 4.5 min (80 atoms, 66 k-points, cell with vacuum) on 16 vCPUs, summing to 19 min.", "r²SCAN single point, 6 runs: from 12 s (8 atoms, 252 k-points) to 2.9 min (8 atoms, 1,656 k-points) on 4 vCPUs (Intel Xeon), summing to 4.8 min.", "r²SCAN single point, 5 runs: from 13 s (16 atoms, 144 k-points) to 72 s (32 atoms, 20 k-points, cell with vacuum) on 4 vCPUs, summing to 3.5 min.", "r²SCAN single point (24 atoms, 121 k-points, cell with vacuum): 22 s on 16 vCPUs (AMD EPYC).", "r²SCAN relaxation in a fixed cell (32 atoms, 16 k-points, cell with vacuum, 5 steps): 4 s on one H100 GPU.", "r²SCAN relaxation in a fixed cell (24 atoms, 25 k-points, cell with vacuum, 7 steps): 23 s on 4 vCPUs (AMD EPYC 9R45).", "r²SCAN relaxation in a fixed cell, 2 runs (cell with vacuum): 32 s (48 atoms, 10 k-points, 6 steps) and 52 s (24 atoms, 64 k-points, 3 steps) on 16 vCPUs (Intel Xeon).", "r²SCAN relaxation in a fixed cell, 10 runs (cell with vacuum): from 29 s (80 atoms, 10 k-points, 5 steps) to 76 s (40 atoms, 64 k-points, 7 steps) on 16 vCPUs, summing to 6.9 min.", "r²SCAN single point with band energies, 5 runs (cell with vacuum): from 19 s (48 atoms, 20 k-points, bands at 16 k-points) to 2.3 min (80 atoms, 20 k-points, bands at 17 k-points) on 16 vCPUs, summing to 5.4 min.", "r²SCAN single point with band energies (8 atoms, 147 k-points, bands at 1 k-point): 8 s on 4 vCPUs (Intel Xeon).", "HSE06 single point with band energies (8 atoms, 147 k-points, bands at 2 k-points): 11 s on 16 vCPUs (AMD EPYC).", "HSE06 single point, 6 runs (cell with vacuum): from 16 s (24 atoms, 12 k-points) to 90 s (48 atoms, 8 k-points) on 16 vCPUs, summing to 5.1 min.", "Together these used 13 vCPU-hours and 4 s of an H100.", "These runs were for 6 cuts of its faces together."]}}